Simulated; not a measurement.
{"formula": "SiSe2", "space_group": "Cmc2_1", "property": "one free layer's structure and bands, and the energy to peel it off the crystal", "method": {"name": "r²SCAN+rVV10, with HSE06 for the gap that is marked so", "program": "dft", "known_error": "In our tests its exfoliation energies lay within the wide scatter of measurements for three crystals and 35% under the one measurement for a fourth, the gaps of 11 monolayers were on average a fifth narrower than tunnelling spectra give on a substrate (which itself narrows them), and the ionisation energies of three dichalcogenides were within 0.15 eV of the usual values on a substrate, so that with the narrow gaps their affinities came out 0.4 to 0.6 eV too large, while wide-gap BN's ionisation energy was 1.5 eV too small. Those tests were all without HSE06."}, "notes": ["X lies along the layer's a, and Y along its b.", "The layer's values leave out spin–orbit coupling.", "The shortest contact between the crystal's layers is Se–Se.", "The layer was relaxed with about 14 Å of vacuum between its images, keeping its symmetry, and wasn't tested for distortions or unstable vibrations. Its cell is converged to about 0.3% by its stress, with any steps made between relaxations in fixed cells.", "The space group and the ground state are the bulk crystal's, as are the sizes of the errors in the later notes, though their warnings about the method hold for the layer too.", "The remaining notes are on the crystal's structure and ground state.", "The gap in r²SCAN+rVV10 is typically 20 to 30% too narrow, by our tests."], "caution": "Some of these results are doubtful; see the notes after them.", "structure": {"free_layer": {"layer_group_in_its_standard_setting": "pm2_1b", "cell": {"a": 3.557, "b": 6.065, "gamma": 90.0}, "columns": ["element", "x", "y", "height_Å"], "atoms": [["Si", 0.0, 0.1889, -1.058], ["Si", 0.0, 0.6889, 1.058], ["Se", 0.5, 0.303, -2.353], ["Se", 0.0, 0.8113, -1.078], ["Se", 0.0, 0.3113, 1.078], ["Se", 0.5, 0.803, 2.353]], "relaxed_in": "r²SCAN+rVV10"}, "bulk_crystal": {"cell": {"a": 3.558, "b": 14.283, "c": 6.019}, "sites": [["Si", "4a", 0, 0.0758, 0], ["Se", "4a", 0, 0.0744, 0.3807], ["Se", "4a", 0, 0.3329, 0.3872]], "relaxed_in": "r²SCAN+rVV10", "starting_structure": "a calculated one from the Alexandria database"}}, "values": {"exfoliation_energy_meV_per_Å2": 16.0, "exfoliation_energy_meV_per_atom": 57, "layer_band_gap_eV": 1.54, "layer_gap_is_direct": false, "layer_least_direct_gap_eV": 1.69, "layer_valence_top_at": "Γ", "layer_conduction_bottom_at": "a point 0.8 of the way from Γ to Y", "layer_band_gap_hse06_eV": 2.08, "layer_ionisation_energy_eV": 5.24, "layer_electron_affinity_eV": 3.7, "layer_magnetic_order": "none", "layer_thickness_between_outermost_nuclei_Å": 4.71, "layer_strain_when_freed_percent": {"least": 0.0, "greatest": 0.8}, "layer_spacing_in_the_crystal_Å": 7.14, "shortest_contact_between_layers_Å": 3.69}, "ground_state": {"method": "r²SCAN+rVV10", "program": "dft", "energy_above_hull_meV_per_atom": 50, "magnetic_order": "none"}, "notes_on_the_results": {"notes": ["Where the edges lie is less sure than the gap, since other valleys may come close.", "In HSE06, by the DFT code, at the same positions and without spin–orbit coupling, the layer's gap is 2.08 eV, indirect by 0.13 eV. The crystal's gap in HSE06 is 1.83 eV.", "The remaining notes are on the crystal's structure and ground state.", "The crystal's relaxation began in space group Cm with 6 atoms in the primitive cell, and ended within 0.03 Å of the higher symmetry of space group Cmc2_1.", "The crystal lies 50 meV per atom above another structure of this formula, one built by analogy with a form of SiS₂, in space group P2_1/c.", "Another structure of this formula, a measured one (COD 2107125) in space group Ibam, whose strongest bonds, judged by their lengths, form chains, lies 35 meV per atom below the crystal."]}, "run_times": {"this_property": ["r²SCAN+rVV10 single point, 7 runs (6 atoms): from 9 s to 12 s (both of those: 112 k-points) on 4 vCPUs (AMD EPYC), summing to 72 s.", "r²SCAN+rVV10 relaxation in a fixed cell, 4 runs (6 atoms, 28 k-points, cell with vacuum): from 12 s to 14 s (both of those: 4 steps) on 4 vCPUs (AMD EPYC), summing to 51 s.", "r²SCAN+rVV10 single point with band energies, 4 runs (6 atoms, 28 k-points, cell with vacuum): from 9 s (bands at 7 k-points) to 18 s (bands at 28 k-points) on 4 vCPUs (AMD EPYC), summing to 58 s.", "HSE06 single point with band energies, 2 runs (6 atoms, bands at 5 k-points): 15 s (24 k-points, cell with vacuum) and 28 s (135 k-points) on 16 vCPUs (AMD EPYC).", "Together these used 24 vCPU-minutes."]}}